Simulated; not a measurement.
{"formula": "CdZnS2", "space_group": "Pmc2_1", "property": "lattice thermal conductivity", "of": {"temperature_K": 600}, "method": {"name": "the phonons' Boltzmann equation with three-phonon, four-phonon and isotope scattering, and wave-like tunnelling between branches, on forces from r²SCAN", "program": "The DFT code, phono3py 4.13 and FourPhonon 1.3, with our own scripts for the force constants", "known_error": "In our tests near 300 K, some in PBEsol, crystals that were too anharmonic for this method or had imaginary modes came out at 0.3 to 4 times the measured value."}, "notes": ["Cd and Zn are ordered here on sites with like surroundings, over which a real sample may mix them at random. The conductivity is the ordered model's. Scattering by disorder is left out, so the disordered alloy's may be several times lower, above all where it mixes unlike masses.", "An element's sites are numbered in the order in which the structure lists them.", "Wavevectors q are in the reciprocal axes of the conventional cell.", "The remaining notes are on the crystal's structure and ground state.", "The gap in r²SCAN is typically 20 to 30% too narrow, by our tests."], "caution": "Some of these results are doubtful; see the notes after them.", "values": {"conductivity_W_per_m_K": null}, "structure": {"cell": {"a": 3.951, "b": 6.937, "c": 6.516}, "sites": [["Cd", "2a", 0, 0.1718, 0], ["Zn", "2b", 0.5, 0.338, 0.4961], ["S", "2a", 0, 0.1803, 0.3903], ["S", "2b", 0.5, 0.3533, 0.8548]], "relaxed_in": "r²SCAN", "starting_structure": "a calculated one from the Alexandria database"}, "ground_state": {"method": "r²SCAN", "program": "dft", "energy_above_hull_meV_per_atom": 13, "magnetic_order": "none"}, "notes_on_the_results": {"notes": ["The conductivity isn't settled, since in displacements as large as thermal motion's at 600 K the cubic forces are 31.4% of the harmonic ones, and we trust force constants of the lattice at rest only up to 30%. Its phonons' widths are on average 2.8% of their frequencies. The fitted force constants give no imaginary phonon.", "The solution itself came to 4.54 W/(m K), as a mean over directions. That and the figures below may be far off, and count as no values. In our tests, crystals that were too anharmonic mostly came out at 0.4 to 0.9 times their measured conductivities, but CuI at 4 times. The force constants were fitted to the forces in 178 randomly displaced supercells, with Born charges found by perturbation theory with r²SCAN.", "By direction, the solution came to 5.00 W/(m K) along a, 4.07 along b and 4.55 along c.", "The heat capacity is 1.81 MJ/(m³ K). In displacements as large as classical thermal motion's, the cubic forces are 31% of the harmonic ones. The strongest bonds set that figure, which says little of a loosely held atom. Over all the modes, most of which carry little heat, the phonons' widths are on average 2.8% of their frequencies. Four-phonon collisions make 34% of the scattering of those that carry the heat.", "Half of the heat is carried by phonons below 38 cm⁻¹, and nine tenths below 90, in a spectrum that reaches 332 and whose widest gap runs from 174 to 243. Half is carried by free paths of over 68 nm, in modes that hold 0.77% of the heat capacity. Half is carried by phonons that are faster than 2.1 km/s, and half by those that live longer than 28 ps. These medians follow whichever modes still carry the heat, so more scattering can raise them.", "By frequency, in steps of 20 cm⁻¹ from zero, the shares of the heat are 13, 40, 24, 11, 4, 3 and 3%, with 3% above 140. By branch, counted from the lowest at each wavevector, the first 6 carry 27, 26, 20, 6, 4 and 2%, and the other 18 together 14%.", "These are the 8 modes with the largest shares of the heat on this mesh of 1,377 wavevectors, each with its number of equivalent wavevectors, its frequency, speed and lifetime, and their joint share: branch 3 at q = (1/17, 0, 1/9), ×4, 34 cm⁻¹, 4.4 km/s, 54 ps, 2.5%; branch 3 at q = (0, 0, 1/9), ×2, 30 cm⁻¹, 5.1 km/s, 59 ps, 2.4%; branch 3 at q = (1/17, 1/9, 1/9), ×8, 42 cm⁻¹, 4.3 km/s, 27 ps, 2.2%; branch 3 at q = (0, 1/9, 0), ×2, 25 cm⁻¹, 4.7 km/s, 71 ps, 2.2%; branch 3 at q = (1/17, 1/9, 0), ×4, 33 cm⁻¹, 4.4 km/s, 45 ps, 2.0%; branch 3 at q = (0, 1/9, 1/9), ×4, 37 cm⁻¹, 4.6 km/s, 39 ps, 2.0%; branch 3 at q = (1/17, 0, 0), ×2, 23 cm⁻¹, 4.5 km/s, 78 ps, 2.0%; branch 2 at q = (1/17, 0, 0), ×2, 11 cm⁻¹, 2.2 km/s, 250 ps, 1.6%. The modes nearest Γ also stand for the longer waves that the mesh misses, so their shares, and those of the lowest frequencies, depend on the mesh. The four-phonon rates are sampled at random, so the lifetime and share of a mode that is scattered mostly that way can be far off.", "It would be 65% higher without four-phonon scattering, 2% higher with one isotope of each element, and 1% lower by relaxation times, which treat every collision as resisting the flow. Tunnelling between modes gives 3% of it, or 0.12 W/(m K), which is left out of the shares of the heat above. Our own correction for the longest sound waves, which phono3py's mesh samples poorly, gives 13% of the conductivity. In grains of 100 nm, whose walls scatter every phonon, it is 2.66 W/(m K), or 59% as much. Of the heat in those grains, tunnelling aside, half is carried below 51 cm⁻¹ and nine tenths below 122, and the lowest three branches carry 59%. With the bulk crystal's tunnelling, the conductivity within such a grain is 3.17 W/(m K) along a, 2.34 along b and 2.47 along c. Tunnelling isn't calculated again for the mean values without four-phonon scattering, with one isotope of each element and in grains, but is held at 0.12 W/(m K).", "By the fitted force constants, the lowest optical mode at Γ is 46 cm⁻¹, moving the atoms mostly along a, with 84% of its kinetic energy on Cd and 16% on S (16% on S2); and the lowest mode of the waves that double the cell, at q = (0, 1/2, 0), is 36 cm⁻¹, moving the atoms mostly along a, with 48% of its kinetic energy on Cd, 29% on Zn and 23% on S (12% on S1 and 11% on S2). Under 40 cm⁻¹ the fit can be off by tens of cm⁻¹, and can hide a weak instability.", "A separate calculation of its harmonic spectrum, by frozen waves, found no imaginary mode at its own wavevectors."]}, "run_times": {"this_property": ["Drawing of randomly displaced supercells: 2 s on 4 vCPUs (Intel Xeon).", "r²SCAN single point, 92 runs: from 8 s (40 atoms, 2×2×2 k-mesh) to 24 s (40 atoms, 3×3×3 k-mesh) on 16 vCPUs (AMD EPYC), summing to 19 min.", "r²SCAN single point, 90 runs: from 13 s (24 atoms, 12 k-points) to 66 s (32 atoms, 12 k-points) on 4 vCPUs, summing to 39 min.", "r²SCAN DFPT permittivity and Born charges with their ground state (8 atoms, 90 k-points, further k-points of its own for the field's response): 32 s on 16 vCPUs (AMD EPYC).", "phono3py and FourPhonon, phonon Boltzmann transport with three-phonon scattering and randomly sampled four-phonon processes, after a fit of force constants to given forces (8 atoms, 1,377 three-phonon q-points): 3.0 min on 16 vCPUs (AMD EPYC).", "Together these used 8.6 vCPU-hours."]}}